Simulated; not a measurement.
{"formula": "LaAgOTe", "space_group": "P4/nmm", "property": "Seebeck coefficient against doping and temperature", "of": {"carriers": "holes"}, "method": {"name": "Boltzmann equation at a constant relaxation time, on HSE06's bands with spin–orbit coupling, as our own script fitted them to its levels and r²SCAN's", "program": "The DFT code and BoltzTraP2 26.3.1", "known_error": "In our only tests with gaps over 1 eV in r²SCAN, on three oxides and TiCoSb, whose gaps reach 2.2 eV, it fell short of all 14 measured coefficients, typically by a third."}, "notes": ["BoltzTraP2 interpolated the bands from 181 k-points that symmetry leaves distinct, and misses further points near the edges by about 2 meV.", "Each mass is that of one parabolic band with as many holes and the same conductivity or Seebeck coefficient.", "The values without an axis are for grains of all orientations side by side.", "While one sign of carrier conducts, the coefficient depends on how the relaxation time changes with energy, and not on its length. The second set of values has scattering in proportion to the density of states, which in doped crystals missed measurements by more, nearly always falling short, and sometimes had the wrong sign.", "Doping only moves the Fermi level in the static crystal's bands, which is crude at 10²¹ per cm³. Phonon drag and polarons are left out, and whether the crystal can be so doped or so heated isn't calculated.", "The remaining notes are on the crystal's structure and ground state.", "r²SCAN puts Cu's and Ag's filled d levels too high, so such a compound's gap is typically 0.6 to 1.1 eV too narrow, and can close.", "With spin–orbit coupling a gap in r²SCAN is usually too narrow, so it needn't be nearer the real one than the gap without."], "structure": {"origin_choice": 2, "cell": {"a": 4.236, "c": 9.983}, "sites": [["Ag", "2a", 0.75, 0.25, 0], ["La", "2c", 0.25, 0.25, 0.3838], ["O", "2b", 0.75, 0.25, 0.5], ["Te", "2c", 0.25, 0.25, 0.802]], "relaxed_in": "r²SCAN", "starting_structure": "a calculated one, made by putting other elements into a structure from the Materials Project or the Crystallography Open Database and relaxing it with the learned potential PET-OMat"}, "values": {"net_doping_per_cm3": [1e+18, 1e+19, 1e+20, 1e+21], "seebeck_coefficient_microvolt_per_K": {"300 K": [406, 218, 86, 33], "600 K": [522, 328, 161, 66], "900 K": [598, 402, 221, 95]}, "seebeck_coefficient_with_scattering_by_density_of_states_microvolt_per_K": {"300 K": [336, 151, 29, 10], "600 K": [436, 242, 80, 19], "900 K": [503, 306, 129, 32]}, "seebeck_coefficient_by_axis_microvolt_per_K": {"a": {"300 K": [407, 220, 88, 34], "600 K": [524, 330, 163, 67], "900 K": [601, 404, 223, 97]}, "c": {"300 K": [392, 202, 56, 20], "600 K": [491, 296, 131, 38], "900 K": [562, 366, 188, 55]}}, "conductivity_over_relaxation_time_1e18_per_ohm_m_s": {"300 K": [0.061, 0.59, 4.7, 29], "600 K": [0.049, 0.48, 4.2, 29], "900 K": [0.041, 0.41, 3.7, 28]}, "conductivity_over_relaxation_time_by_axis_1e18_per_ohm_m_s": {"a": {"300 K": [0.083, 0.8, 6.5, 42], "600 K": [0.068, 0.67, 5.9, 41], "900 K": [0.057, 0.57, 5.3, 40]}, "c": {"300 K": [0.017, 0.16, 0.98, 4.6], "600 K": [0.011, 0.11, 0.82, 4.2], "900 K": [0.0082, 0.08, 0.68, 3.7]}}, "fermi_level_below_the_valence_band_top_eV": {"300 K": [-0.06, 0.01, 0.12, 0.38], "600 K": [-0.18, -0.06, 0.09, 0.37], "900 K": [-0.33, -0.15, 0.05, 0.35]}, "conductivity_mass_in_electron_masses": {"300 K": [0.46, 0.48, 0.61, 0.96], "600 K": [0.58, 0.59, 0.67, 0.98], "900 K": [0.69, 0.69, 0.75, 1.0]}, "seebeck_mass_in_electron_masses": {"300 K": [0.5, 0.52, 0.65, 1.1], "600 K": [0.62, 0.63, 0.73, 1.1], "900 K": [0.75, 0.76, 0.82, 1.1]}, "highest_power_factor_over_relaxation_time_1e10_W_per_m_K2_s": {"300 K": 3.5, "600 K": 13, "900 K": 25}, "doping_at_that_power_factor_per_cm3": {"300 K": 6e+20, "600 K": 6e+20, "900 K": 8e+20}, "seebeck_coefficient_at_that_power_factor_microvolt_per_K": {"300 K": 42, "600 K": 80, "900 K": 105}, "with_a_coefficient_of_at_least_100_microvolt_per_K": {"highest_power_factor_over_relaxation_time_1e10_W_per_m_K2_s": {"300 K": 3.5, "600 K": 12}, "doping_at_that_power_factor_per_cm3": {"300 K": 6e+19, "600 K": 4e+20}, "seebeck_coefficient_at_that_power_factor_microvolt_per_K": {"300 K": 105, "600 K": 100}}, "gap_of_these_bands_eV": 2.14}, "ground_state": {"method": "r²SCAN", "program": "dft", "energy_above_hull_meV_per_atom": 0, "magnetic_order": "none"}, "notes_on_the_results": {"notes": ["The bands are r²SCAN's, corrected by a fit to HSE06's own levels at 67 k-points. Near the edges the fit misses a point that is left out of it by about 16 meV, on average.", "The bands have a gap of 2.14 eV, against a gap of 1.79 eV in r²SCAN with spin–orbit coupling. HSE06 places f bands only roughly, so these results would be unreliable if the narrow f bands of La lay near a band edge, which this calculation doesn't tell.", "Within 0.3 eV of their top, the valence bands have maxima at Γ (one valley). Near the conduction band's bottom the fit misses one of HSE06's own levels by 26 meV.", "The highest power factor is sought among the dopings of 10¹⁷ to 10²¹ per cm³ that give the coefficient the carriers' own sign, and leave the Fermi level within 0.5 eV of the gap. At 300 and 600 K its coefficient is under 100 μV/K in size, so the carriers' own conduction of heat would leave a poor thermoelectric."]}, "run_times": {"this_property": ["r²SCAN+SOC single point with band energies, 5 runs (8 atoms, 64 k-points): from 11 s (bands at 18 k-points) to 29 s (bands at 59 k-points) on 16 vCPUs, summing to 93 s.", "r²SCAN+SOC single point with band energies (8 atoms, 64 k-points, bands at 6 k-points): 27 s on 4 vCPUs (Intel Xeon).", "Gaussian-process model of a hybrid's correction to the bands, 4 runs: 1 to 2 s each on 4 vCPUs (AMD EPYC), summing to 7 s.", "HSE06+SOC single point with band energies, 3 runs (8 atoms, 18 k-points, light settings): from 1.8 min (bands at 19 k-points) to 2.4 min (bands at 23 k-points) on 16 vCPUs (Intel Xeon), summing to 6.4 min.", "BoltzTraP2, band interpolation and Boltzmann transport (8 atoms, 6 bands, 181 irreducible k-points): 4 s on 4 vCPUs (AMD EPYC).", "BoltzTraP2, band interpolation and search for valleys (8 atoms, 6 bands, 181 irreducible k-points): 3 s on 4 vCPUs (AMD EPYC).", "Together these used 2.2 vCPU-hours."]}}